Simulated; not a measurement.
{"material": "amorphous Hf₀.₉Si₀.₁O₁.₄₅N₀.₃₆ on Si", "family": "amorphous insulators on silicon, germanium and other cubic channels", "design": {"channel": "Si", "host": "Hf", "guest": "Si", "share": 0.1, "nitrogen": 0.2}, "what": "one periodic stack of amorphous Hf₀.₉Si₀.₁O₁.₄₅N₀.₃₆ and Si(001), with two interfaces", "formula": "Hf37N18O71Si92", "method": "A stack is periodic, with two abrupt interfaces on Si(001), and has no native oxide, interlayer, hydrogen or fixed charge. The insulator has just enough extra anions to take the electrons of the faces' cut bonds. The insulator was melted and quenched between the faces by the learned potential PET-MAD, with every mass set to 25 u, under restraints that keep the channel whole, its back bonds free of anions, the anions apart and the film unpolarised. Then r²SCAN relaxed it for up to about eight steps at one k-point, with the channel's inner planes held, and lined up the two sides by the potentials at their atoms. The insulator's edges are medians over 6 cells of the glass alone, which PET-MAD quenched and r²SCAN relaxed. They are from PBE0 with 1/ε∞ of exact exchange, in one snapshot of PET-MAD's zero-point and 300 K vibrations. The channel's edges are HSE06's at r²SCAN's lattice, with the valence edge raised as spin–orbit coupling raises r²SCAN's. The code is our DFT code, but for the channel's lattice and spin–orbit shift and the glass's ε∞, which are VASP's.", "check_against_measurements": {"summary": "This method failed its check, against internal photoemission from one group on 12 channels and photoemission from seven groups on silicon. Between channels, a change in the insulator's conduction edge over the channel's valence edge was 0.68 eV off (root mean square), where 0.5 was allowed and predicting no change gives 0.70. A change of insulator was 0.69 eV off for electrons, against 0.64, and 0.87 for holes, against 0.92. Without silica, both were about twice as far off as predicting no change. Against internal photoemission, the conduction edges of insulators other than silica lay 0.5 eV too low on silicon, on average, and 0.5 eV too high on germanium. Barriers for holes were 0.7 eV too high on average, and Al₂O₃'s and HfO₂'s on silicon 0.9 to 2.3 eV too high. Nine of the alloy channels weren't compared, SiGe among them. The channel's gap, which the barrier for electrons subtracts, is unchecked, as are the density, the permittivity and the bonds.", "properties": {}}, "caveats": ["The potential feels no long-range field, and it sets where the ions near the interface end up, and so the interface's dipole. Melting eight pairs again in r²SCAN moved their mean barriers by up to 0.7 eV, and the standard errors leave that out.", "A stack has a gap if r²SCAN gives it over 0.3 eV at its one k-point. The others are averaged in, and the mean is unsound if they are the majority.", "By our own rule, a cell is partly crystallised if its cations' strongest Bragg peak is over half a perfect crystal's. Glassy ones have 0.15 to 0.4 of it, and some lie between.", "The hybrid's gaps of these glasses can miss those of real films by about 2 eV either way. Silica's is 9.9 eV against a measured 8.9 (Afanas'ev and Stesmans, 2000)."], "against_photoemission": "This very pair wasn't compared. In the check's Hf₀.₉Si₀.₁O₂ on Si, the insulator's conduction edge over the channel's valence edge is 0.25 eV below one group's measured value, and the barrier for holes is 0.63 eV above one group's measured value. Nitrogen moves the valence edge, and this design may miss by another amount.", "this_stack": {"electron_barrier_ev": 1.08, "hole_barrier_ev": 2.743, "r2scan_gap_at_one_k_point_ev": 1.189}, "mean_of_all_stacks": {"electron_barrier_ev": 1.272, "hole_barrier_ev": 2.552, "percent_with_a_gap": 80.0}, "partly_crystallised": false, "strongest_bragg_peak_of_the_cations": 0.256, "mean_atom_of_the_channel_faces": {"bonds_to_insulator_anions": 2.0, "bonds_to_insulator_cations": 0.062, "bonds_along_the_face": 0.0, "share_with_under_four_bonds": 0.0}, "largest_force_left_ev_angstrom": 0.04, "quench_ps": 13.8, "structure_from_learned_potential": {"lattice_angstrom": [[10.88, 0.0, 0.0], [0.0, 10.88, 0.0], [0.0, 0.0, 29.731]], "sites_fractional": [["Si", 0.0308, 0.0262, 0.4557], ["Si", 0.2366, 0.2331, 0.4589], ["Si", 0.9928, 0.5226, 0.4593], ["Si", 0.216, 0.7093, 0.4612], ["Si", 0.5018, 0.0075, 0.4611], ["Si", 0.7148, 0.2152, 0.4611], ["Si", 0.5246, 0.5144, 0.4636], ["Si", 0.7252, 0.7245, 0.454], ["Si", 0.113, 0.3736, 0.4167], ["Si", 0.369, 0.119, 0.4124], ["Si", 0.1286, 0.868, 0.4144], ["Si", 0.3707, 0.614, 0.4166], ["Si", 0.6215, 0.3693, 0.4151], ["Si", 0.8716, 0.1238, 0.4147], ["Si", 0.611, 0.8686, 0.4132], ["Si", 0.8698, 0.6259, 0.4079], ["Si", 0.9956, 0.2495, 0.3676], ["Si", 0.2476, 0.9949, 0.3663], ["Si", 0.999, 0.7529, 0.3659], ["Si", 0.246, 0.4926, 0.3687], ["Si", 0.4957, 0.248, 0.3674], ["Si", 0.7467, 0.9939, 0.3682], ["Si", 0.4902, 0.7431, 0.3673], ["Si", 0.7457, 0.4933, 0.3662], ["Si", 0.125, 0.125, 0.3202], ["Si", 0.375, 0.375, 0.3202], ["Si", 0.125, 0.625, 0.3202], ["Si", 0.375, 0.875, 0.3202], ["Si", 0.625, 0.125, 0.3202], ["Si", 0.875, 0.375, 0.3202], ["Si", 0.625, 0.625, 0.3202], ["Si", 0.875, 0.875, 0.3202], ["Si", 0.0, 0.0, 0.2744], ["Si", 0.25, 0.25, 0.2744], ["Si", 0.0, 0.5, 0.2744], ["Si", 0.25, 0.75, 0.2744], ["Si", 0.5, 0.0, 0.2744], ["Si", 0.75, 0.25, 0.2744], ["Si", 0.5, 0.5, 0.2744], ["Si", 0.75, 0.75, 0.2744], ["Si", 0.125, 0.375, 0.2287], ["Si", 0.375, 0.125, 0.2287], ["Si", 0.125, 0.875, 0.2287], ["Si", 0.375, 0.625, 0.2287], ["Si", 0.625, 0.375, 0.2287], ["Si", 0.875, 0.125, 0.2287], ["Si", 0.625, 0.875, 0.2287], ["Si", 0.875, 0.625, 0.2287], ["Si", 0.0, 0.25, 0.183], ["Si", 0.25, 0.0, 0.183], ["Si", 0.0, 0.75, 0.183], ["Si", 0.25, 0.5, 0.183], ["Si", 0.5, 0.25, 0.183], ["Si", 0.75, 0.0, 0.183], ["Si", 0.5, 0.75, 0.183], ["Si", 0.75, 0.5, 0.183], ["Si", 0.125, 0.125, 0.1372], ["Si", 0.375, 0.375, 0.1372], ["Si", 0.125, 0.625, 0.1372], ["Si", 0.375, 0.875, 0.1372], ["Si", 0.625, 0.125, 0.1372], ["Si", 0.875, 0.375, 0.1372], ["Si", 0.625, 0.625, 0.1372], ["Si", 0.875, 0.875, 0.1372], ["Si", 0.0, 0.0047, 0.0901], ["Si", 0.2455, 0.2499, 0.0901], ["Si", 0.0023, 0.5027, 0.0899], ["Si", 0.2459, 0.7509, 0.091], ["Si", 0.5023, 0.0025, 0.0903], ["Si", 0.7505, 0.25, 0.0898], ["Si", 0.5031, 0.5014, 0.0935], ["Si", 0.7407, 0.756, 0.0907], ["Si", 0.1277, 0.3776, 0.0411], ["Si", 0.3713, 0.1225, 0.0454], ["Si", 0.1213, 0.8768, 0.0443], ["Si", 0.384, 0.6288, 0.049], ["Si", 0.6274, 0.3851, 0.0462], ["Si", 0.8835, 0.1352, 0.0419], ["Si", 0.6265, 0.8866, 0.0398], ["Si", 0.8693, 0.6322, 0.048], ["Si", 0.9833, 0.2822, 0.9912], ["Si", 0.2702, 0.9729, 0.9986], ["Si", 0.964, 0.778, 0.0014], ["Si", 0.2776, 0.494, 0.0011], ["Si", 0.483, 0.2742, 0.005], ["Si", 0.7796, 0.9951, 0.9953], ["Si", 0.4781, 0.771, 0.9988], ["Si", 0.7727, 0.4915, 0.9996], ["O", 0.0758, 0.2271, 0.8486], ["O", 0.8313, 0.9977, 0.6963], ["N", 0.1766, 0.0649, 0.6578], ["O", 0.0203, 0.5608, 0.599], ["O", 0.661, 0.0884, 0.6305], ["O", 0.217, 0.4833, 0.5626], ["Hf", 0.3682, 0.3827, 0.5545], ["O", 0.4119, 0.2713, 0.607], ["N", 0.5618, 0.3773, 0.8979], ["O", 0.5099, 0.6906, 0.952], ["Hf", 0.5456, 0.5321, 0.7417], ["N", 0.9368, 0.0818, 0.5941], ["N", 0.2728, 0.7509, 0.5119], ["O", 0.7045, 0.0135, 0.5516], ["O", 0.2023, 0.393, 0.8035], ["O", 0.7329, 0.5263, 0.8512], ["O", 0.5366, 0.7691, 0.572], ["Si", 0.4121, 0.3955, 0.9148], ["O", 0.4006, 0.8146, 0.8743], ["Hf", 0.0964, 0.0779, 0.5565], ["N", 0.278, 0.0242, 0.8663], ["N", 0.6242, 0.702, 0.7633], ["O", 0.3147, 0.289, 0.5004], ["O", 0.7849, 0.8861, 0.7835], ["Hf", 0.9506, 0.3231, 0.881], ["O", 0.7482, 0.0246, 0.8601], ["N", 0.3499, 0.8478, 0.976], ["Hf", 0.4836, 0.7677, 0.8106], ["O", 0.2333, 0.5761, 0.9587], ["Hf", 0.6842, 0.3593, 0.8245], ["O", 0.8924, 0.3336, 0.574], ["Hf", 0.9963, 0.1183, 0.6614], ["O", 0.8919, 0.3617, 0.8093], ["N", 0.3132, 0.2967, 0.8914], ["Hf", 0.8391, 0.315, 0.7346], ["O", 0.7778, 0.2705, 0.8799], ["O", 0.5046, 0.4219, 0.7979], ["N", 0.9095, 0.6251, 0.776], ["O", 0.1175, 0.5412, 0.6872], ["O", 0.4038, 0.5453, 0.8984], ["Hf", 0.7693, 0.4439, 0.5449], ["O", 0.0153, 0.4999, 0.8694], ["O", 0.2018, 0.9435, 0.5767], ["O", 0.2247, 0.3871, 0.645], ["O", 0.6038, 0.7921, 0.6601], ["O", 0.5999, 0.9704, 0.7361], ["Hf", 0.5725, 0.3518, 0.6469], ["O", 0.4506, 0.5111, 0.6097], ["Hf", 0.6542, 0.0465, 0.8034], ["Hf", 0.6603, 0.1196, 0.6984], ["Hf", 0.6023, 0.9231, 0.6068], ["N", 0.0098, 0.3072, 0.6587], ["O", 0.484, 0.2102, 0.6868], ["Hf", 0.0092, 0.6928, 0.7193], ["O", 0.4922, 0.9534, 0.8195], ["N", 0.7517, 0.583, 0.5901], ["Hf", 0.0127, 0.6665, 0.8988], ["N", 0.7498, 0.1658, 0.7644], ["Hf", 0.7037, 0.8187, 0.7177], ["O", 0.39, 0.3905, 0.9745], ["Hf", 0.2092, 0.8676, 0.6452], ["Hf", 0.367, 0.8499, 0.5564], ["Hf", 0.9225, 0.9976, 0.7585], ["Hf", 0.3635, 0.3193, 0.8236], ["Si", 0.4193, 0.9669, 0.8698], ["O", 0.1638, 0.2388, 0.5722], ["O", 0.0248, 0.8581, 0.7422], ["Hf", 0.8522, 0.8953, 0.5441], ["O", 0.8728, 0.3866, 0.9837], ["Hf", 0.8676, 0.9408, 0.9033], ["O", 0.1684, 0.7503, 0.883], ["Hf", 0.5921, 0.6352, 0.6175], ["Hf", 0.1327, 0.2185, 0.7791], ["Hf", 0.0611, 0.3789, 0.5964], ["Si", 0.2683, 0.7126, 0.7571], ["Hf", 0.1789, 0.158, 0.9055], ["O", 0.8415, 0.7055, 0.6866], ["N", 0.0301, 0.2509, 0.938], ["O", 0.9882, 0.7738, 0.5631], ["O", 0.0765, 0.0363, 0.7969], ["O", 0.2127, 0.2837, 0.7158], ["O", 0.1356, 0.1259, 0.4812], ["O", 0.6096, 0.111, 0.4685], ["O", 0.5581, 0.2066, 0.9665], ["N", 0.0996, 0.6165, 0.4824], ["O", 0.4987, 0.4612, 0.5146], ["O", 0.0474, 0.7867, 0.6542], ["Hf", 0.0304, 0.497, 0.7985], ["O", 0.6045, 0.7108, 0.8551], ["O", 0.7056, 0.4299, 0.7589], ["O", 0.6389, 0.6117, 0.4747], ["O", 0.0256, 0.3907, 0.7411], ["O", 0.0357, 0.9908, 0.8876], ["O", 0.3053, 0.1782, 0.7906], ["O", 0.9862, 0.1615, 0.7322], ["O", 0.7855, 0.7948, 0.4967], ["O", 0.2799, 0.8288, 0.7917], ["O", 0.9812, 0.9896, 0.507], ["O", 0.5732, 0.1979, 0.835], ["Hf", 0.1565, 0.9158, 0.8401], ["O", 0.3964, 0.5121, 0.701], ["Hf", 0.7779, 0.6933, 0.8172], ["O", 0.2646, 0.7457, 0.7028], ["Hf", 0.3067, 0.2089, 0.66], ["N", 0.876, 0.8842, 0.9733], ["O", 0.751, 0.0616, 0.9456], ["O", 0.5108, 0.0294, 0.9039], ["O", 0.7499, 0.2562, 0.5127], ["N", 0.2714, 0.7197, 0.6069], ["Hf", 0.3249, 0.7112, 0.9256], ["Hf", 0.8968, 0.6943, 0.618], ["Hf", 0.2905, 0.5695, 0.6524], ["O", 0.1463, 0.635, 0.7694], ["O", 0.3917, 0.6384, 0.774], ["O", 0.6157, 0.5205, 0.6751], ["O", 0.8945, 0.4815, 0.4984], ["O", 0.6535, 0.3298, 0.5871], ["N", 0.8801, 0.7701, 0.8713], ["N", 0.7315, 0.2856, 0.6797], ["Hf", 0.767, 0.1728, 0.5793], ["O", 0.0135, 0.6837, 0.9627], ["O", 0.2176, 0.0651, 0.9607], ["Si", 0.1133, 0.3851, 0.6923], ["O", 0.7269, 0.5538, 0.9528], ["Hf", 0.6075, 0.5662, 0.9033], ["Hf", 0.6286, 0.1721, 0.9064], ["Hf", 0.1429, 0.6594, 0.552], ["O", 0.4446, 0.9604, 0.5085], ["O", 0.4229, 0.9496, 0.6162], ["O", 0.7819, 0.8378, 0.6036]]}, "structure_after_r2scan": {"lattice_angstrom": [[10.88, 0.0, 0.0], [0.0, 10.88, 0.0], [0.0, 0.0, 29.731]], "sites_fractional": [["Si", 0.0344, 0.0256, 0.4543], ["Si", 0.2391, 0.234, 0.4565], ["Si", 0.9983, 0.5221, 0.4585], ["Si", 0.2218, 0.7097, 0.4606], ["Si", 0.5057, 0.0097, 0.46], ["Si", 0.7209, 0.2137, 0.4597], ["Si", 0.5304, 0.5128, 0.462], ["Si", 0.7283, 0.7251, 0.4527], ["Si", 0.1148, 0.3739, 0.4159], ["Si", 0.3721, 0.1196, 0.4115], ["Si", 0.1316, 0.8674, 0.4139], ["Si", 0.3741, 0.6136, 0.4163], ["Si", 0.6275, 0.3688, 0.4144], ["Si", 0.8749, 0.1222, 0.4136], ["Si", 0.6132, 0.8696, 0.413], ["Si", 0.8736, 0.6263, 0.4078], ["Si", 0.9973, 0.2499, 0.3668], ["Si", 0.2491, 0.9957, 0.3657], ["Si", 0.0004, 0.7537, 0.3653], ["Si", 0.2476, 0.4938, 0.3681], ["Si", 0.4984, 0.249, 0.3668], ["Si", 0.7473, 0.9939, 0.3676], ["Si", 0.4921, 0.7438, 0.367], ["Si", 0.7483, 0.4951, 0.3657], ["Si", 0.125, 0.125, 0.3202], ["Si", 0.375, 0.375, 0.3202], ["Si", 0.125, 0.625, 0.3202], ["Si", 0.375, 0.875, 0.3202], ["Si", 0.625, 0.125, 0.3202], ["Si", 0.875, 0.375, 0.3202], ["Si", 0.625, 0.625, 0.3202], ["Si", 0.875, 0.875, 0.3202], ["Si", 0.0, 0.0, 0.2744], ["Si", 0.25, 0.25, 0.2744], ["Si", 0.0, 0.5, 0.2744], ["Si", 0.25, 0.75, 0.2744], ["Si", 0.5, 0.0, 0.2744], ["Si", 0.75, 0.25, 0.2744], ["Si", 0.5, 0.5, 0.2744], ["Si", 0.75, 0.75, 0.2744], ["Si", 0.125, 0.375, 0.2287], ["Si", 0.375, 0.125, 0.2287], ["Si", 0.125, 0.875, 0.2287], ["Si", 0.375, 0.625, 0.2287], ["Si", 0.625, 0.375, 0.2287], ["Si", 0.875, 0.125, 0.2287], ["Si", 0.625, 0.875, 0.2287], ["Si", 0.875, 0.625, 0.2287], ["Si", 0.0, 0.25, 0.183], ["Si", 0.25, 0.0, 0.183], ["Si", 0.0, 0.75, 0.183], ["Si", 0.25, 0.5, 0.183], ["Si", 0.5, 0.25, 0.183], ["Si", 0.75, 0.0, 0.183], ["Si", 0.5, 0.75, 0.183], ["Si", 0.75, 0.5, 0.183], ["Si", 0.125, 0.125, 0.1372], ["Si", 0.375, 0.375, 0.1372], ["Si", 0.125, 0.625, 0.1372], ["Si", 0.375, 0.875, 0.1372], ["Si", 0.625, 0.125, 0.1372], ["Si", 0.875, 0.375, 0.1372], ["Si", 0.625, 0.625, 0.1372], ["Si", 0.875, 0.875, 0.1372], ["Si", 0.0005, 0.0041, 0.09], ["Si", 0.247, 0.2493, 0.0899], ["Si", 0.0031, 0.5023, 0.0899], ["Si", 0.2467, 0.7504, 0.0909], ["Si", 0.5028, 0.0028, 0.0904], ["Si", 0.7512, 0.25, 0.0899], ["Si", 0.5032, 0.5012, 0.0934], ["Si", 0.7417, 0.7556, 0.0909], ["Si", 0.1301, 0.378, 0.0406], ["Si", 0.3734, 0.123, 0.0449], ["Si", 0.123, 0.8769, 0.0438], ["Si", 0.3856, 0.6294, 0.0485], ["Si", 0.6291, 0.3858, 0.046], ["Si", 0.8845, 0.136, 0.0416], ["Si", 0.6284, 0.8873, 0.0399], ["Si", 0.8708, 0.6326, 0.0481], ["Si", 0.9858, 0.2823, 0.9911], ["Si", 0.2734, 0.9729, 0.9986], ["Si", 0.9663, 0.7777, 0.0016], ["Si", 0.2801, 0.4952, 0.0004], ["Si", 0.487, 0.2737, 0.0045], ["Si", 0.7813, 0.9953, 0.9955], ["Si", 0.4812, 0.7708, 0.9991], ["Si", 0.7756, 0.4913, 0.9999], ["O", 0.0804, 0.2247, 0.8478], ["O", 0.8371, 0.9906, 0.6958], ["N", 0.183, 0.0609, 0.6573], ["O", 0.0262, 0.5545, 0.5963], ["O", 0.6735, 0.0839, 0.6299], ["O", 0.2336, 0.4841, 0.5664], ["Hf", 0.3779, 0.3765, 0.5527], ["O", 0.4195, 0.2637, 0.6051], ["N", 0.5663, 0.3788, 0.8962], ["O", 0.5148, 0.6915, 0.9521], ["Hf", 0.5515, 0.5328, 0.74], ["N", 0.9459, 0.0753, 0.5929], ["N", 0.2789, 0.7511, 0.5113], ["O", 0.7132, 0.008, 0.5505], ["O", 0.2121, 0.3856, 0.803], ["O", 0.7388, 0.5275, 0.8513], ["O", 0.5416, 0.7656, 0.5723], ["Si", 0.4173, 0.396, 0.914], ["O", 0.406, 0.8139, 0.8742], ["Hf", 0.1038, 0.0739, 0.5544], ["N", 0.2795, 0.0228, 0.8654], ["N", 0.6326, 0.6998, 0.7628], ["O", 0.3161, 0.2912, 0.4981], ["O", 0.7902, 0.8837, 0.7847], ["Hf", 0.9553, 0.3199, 0.8797], ["O", 0.7511, 0.0243, 0.8601], ["N", 0.3536, 0.8474, 0.9763], ["Hf", 0.4901, 0.7664, 0.8101], ["O", 0.2345, 0.5731, 0.9569], ["Hf", 0.6886, 0.364, 0.8242], ["O", 0.8995, 0.3288, 0.5742], ["Hf", 0.0039, 0.1123, 0.6609], ["O", 0.8963, 0.3622, 0.8079], ["N", 0.3198, 0.2952, 0.8906], ["Hf", 0.8473, 0.3112, 0.7346], ["O", 0.7815, 0.2692, 0.878], ["O", 0.5084, 0.4261, 0.7968], ["N", 0.9185, 0.6245, 0.7762], ["O", 0.1282, 0.5336, 0.6843], ["O", 0.4093, 0.5464, 0.8988], ["Hf", 0.7773, 0.4375, 0.5441], ["O", 0.0211, 0.497, 0.8686], ["O", 0.2104, 0.9426, 0.5757], ["O", 0.2335, 0.3734, 0.6434], ["O", 0.6136, 0.7916, 0.6601], ["O", 0.6077, 0.9684, 0.736], ["Hf", 0.5839, 0.3466, 0.6452], ["O", 0.4644, 0.5029, 0.6073], ["Hf", 0.6592, 0.0448, 0.8028], ["Hf", 0.6701, 0.115, 0.6978], ["Hf", 0.6112, 0.9199, 0.6054], ["N", 0.0185, 0.3009, 0.658], ["O", 0.495, 0.2082, 0.6857], ["Hf", 0.0207, 0.6919, 0.7182], ["O", 0.4956, 0.9521, 0.8183], ["N", 0.7575, 0.5752, 0.5903], ["Hf", 0.0172, 0.6621, 0.8994], ["N", 0.7638, 0.1572, 0.7632], ["Hf", 0.7148, 0.816, 0.7167], ["O", 0.3941, 0.3905, 0.9739], ["Hf", 0.2153, 0.8626, 0.6458], ["Hf", 0.3737, 0.8506, 0.5554], ["Hf", 0.9262, 0.9996, 0.759], ["Hf", 0.3764, 0.3133, 0.823], ["Si", 0.4213, 0.9657, 0.8684], ["O", 0.1674, 0.2374, 0.5679], ["O", 0.0231, 0.8571, 0.7409], ["Hf", 0.8607, 0.8896, 0.543], ["O", 0.8756, 0.3868, 0.9837], ["Hf", 0.8707, 0.9402, 0.9035], ["O", 0.1713, 0.7495, 0.8841], ["Hf", 0.6003, 0.6325, 0.6173], ["Hf", 0.1447, 0.2138, 0.7786], ["Hf", 0.0686, 0.3727, 0.5961], ["Si", 0.272, 0.7142, 0.7573], ["Hf", 0.1842, 0.158, 0.9054], ["O", 0.8505, 0.699, 0.686], ["N", 0.033, 0.2516, 0.9374], ["O", 0.9961, 0.7691, 0.5624], ["O", 0.0811, 0.0331, 0.7967], ["O", 0.2235, 0.2786, 0.715], ["O", 0.1394, 0.1255, 0.4786], ["O", 0.612, 0.114, 0.4685], ["O", 0.5602, 0.2087, 0.9648], ["N", 0.1077, 0.6139, 0.4817], ["O", 0.5073, 0.4558, 0.5129], ["O", 0.0529, 0.7831, 0.653], ["Hf", 0.0381, 0.4934, 0.7979], ["O", 0.6108, 0.7122, 0.8549], ["O", 0.7091, 0.4245, 0.7577], ["O", 0.6405, 0.6139, 0.4735], ["O", 0.0349, 0.3866, 0.7402], ["O", 0.0382, 0.9922, 0.8883], ["O", 0.3162, 0.173, 0.7894], ["O", 0.9969, 0.1572, 0.731], ["O", 0.7928, 0.7915, 0.4956], ["O", 0.2803, 0.8246, 0.7942], ["O", 0.9873, 0.9862, 0.5056], ["O", 0.5768, 0.1999, 0.832], ["Hf", 0.1569, 0.9129, 0.8412], ["O", 0.4024, 0.5255, 0.6968], ["Hf", 0.7869, 0.6956, 0.8167], ["O", 0.2582, 0.7604, 0.7052], ["Hf", 0.3178, 0.2008, 0.6587], ["N", 0.8784, 0.8848, 0.9737], ["O", 0.752, 0.0607, 0.9455], ["O", 0.5125, 0.0328, 0.9016], ["O", 0.7617, 0.2514, 0.5112], ["N", 0.2787, 0.7178, 0.6066], ["Hf", 0.3285, 0.7114, 0.9256], ["Hf", 0.9042, 0.688, 0.617], ["Hf", 0.2983, 0.5561, 0.6452], ["O", 0.1546, 0.6281, 0.768], ["O", 0.399, 0.6423, 0.7713], ["O", 0.624, 0.5144, 0.6745], ["O", 0.9017, 0.4797, 0.4981], ["O", 0.6615, 0.321, 0.5855], ["N", 0.8873, 0.7693, 0.8722], ["N", 0.7414, 0.2815, 0.6793], ["Hf", 0.7763, 0.1667, 0.5777], ["O", 0.0156, 0.6831, 0.9628], ["O", 0.2228, 0.0647, 0.9599], ["Si", 0.1229, 0.3788, 0.6916], ["O", 0.7316, 0.5534, 0.9525], ["Hf", 0.6122, 0.5694, 0.9035], ["Hf", 0.633, 0.1717, 0.9054], ["Hf", 0.1501, 0.6559, 0.5507], ["O", 0.4499, 0.9624, 0.5078], ["O", 0.434, 0.9533, 0.6151], ["O", 0.7875, 0.8275, 0.6016]]}, "definitions": "The barrier for holes is the channel's valence edge less the insulator's, and that for electrons is the insulator's conduction edge less the channel's. By our own rule, the glass's valence edge passes over one filled level for every 20 anions, which in oxides usually puts it 0.2 to 0.7 eV under the highest, and with nitrogen can put it further. Its conduction edge passes over up to as many empty levels that are spread over fewer than ten atoms.", "run_times": ["r²SCAN and HSE06 on the channel's crystal in our DFT code (8 atoms): 26 s on 16 vCPUs (Intel Xeon).", "melt, quench and vibrations of the glass with PET-MAD, 6 runs (107 atoms): 871 to 2,624 s each on 4 vCPUs (AMD EPYC, Intel Xeon).", "r²SCAN relaxation of the glass in our DFT code, 6 runs (107 atoms): 244 to 1,054 s each on 16 vCPUs (AMD EPYC, Intel Xeon).", "levels of the glass in our DFT code, once with HSE06 and twice with dielectric-dependent PBE0, 6 runs (107 atoms): 476 to 722 s each on 16 vCPUs (AMD EPYC, Intel Xeon).", "melt and quench of the insulator on the channel with PET-MAD, 10 runs (218 atoms): 851 to 2,001 s each on 16 vCPUs (AMD EPYC, Intel Xeon).", "r²SCAN relaxation of the stack in our DFT code, 10 runs (218 atoms): 180 to 528 s each on 16 vCPUs (AMD EPYC, Intel Xeon)."]}